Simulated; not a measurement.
{"fragment": "SiN(CH3)2", "formula": "SiC2H6N", "face": "tetragonal MoSi₂(110)", "about": "Part of a network of reactions for the thermal atomic layer deposition of MoSi2 on itself. The slab was cut from the crystal at rev-vdW-DF2's lattice (a = 3.215, c = 7.867 Å), and is 6.8 Å thick, with its lowest 50% of atoms held and Mo and Si outermost. In rev-vdW-DF2 its surface energy is 8% above that of the lowest face that was tried, (112), at chemical potentials midway between those of the film's equilibria with its two neighbouring solids. In rev-vdW-DF2's tests of this slab with Cl, CO and an adatom, a finer k-mesh than the energies' moved an energy of adsorption by up to 0.005 eV (0.2%), a wider cell (where the site was the same) by 0.007 eV (0.3%), and more held layers by 0.04 eV (2.1%), where the percentages are of those energies' mean size. The film is taken to be this form of the crystal, though it may grow in another, or be amorphous.", "method": "Plane-wave PAW DFT. rev-vdW-DF2 made the structures and vibrations, from starts that learned potentials proposed, and r²SCAN+rVV10, optB88-vdW and RPBE are single points on those structures. optB88-vdW is close kin to rev-vdW-DF2, so their agreement shows little, and RPBE has no dispersion, so it binds large fragments too weakly. A star marks what is adsorbed. Each fragment is alone in its cell on a clean face, where a film that grows is crowded and rough. Energies are electronic, with no zero-point energy unless they say so. The slab is Mo28Si56, with its lowest 42 atoms held, in a cell of 1.25 nm² by 25 Å, with a dipole correction. Its k-mesh is 2×2 shifted for structures and 3×3 for energies, which are extrapolated from a Gaussian smearing of 0.2 eV. Each energy had a search for lower electronic states. rev-vdW-DF2's also tested for a magnet, and the other methods have spin only where it found one. Free molecules and solids were relaxed in rev-vdW-DF2 too, in cells and meshes of their own, and each method has one cutoff for them and the slab. Atoms count as bonded within 1.22 times the sum of their covalent radii plus 0.1 Å, and hollows of different stacking aren't told apart. Wavenumbers are with the slab held still, so by the reduced mass the stretch of a bond to one of its atoms is too low, by up to about half where that atom is much the lighter.", "search": "The learned potential PET-MAD relaxed 112 starts, which were made by docking it at random sites. It then tried 64 changes to the lowest. Another learned potential relaxed 144 more starts. DFT relaxed 5 of the proposed structures.", "known_errors": ["Against 9 binding energies of H, O and small molecules on Ru, Rh and Ir, derived from measurements, the mean absolute error was 0.33 eV (29% of the mean size) in rev-vdW-DF2, 0.49 (43%) in r²SCAN+rVV10, 0.33 (29%) in optB88-vdW and 0.29 (25%) in RPBE. In rev-vdW-DF2, all of them were too strong. RPBE's error is mostly that of NH₃ and two alkanes, which it binds too weakly or not at all. In rev-vdW-DF2, 7 differences between them of over 0.2 eV (0.61 on average) were 25% off, and 100% had the right sign. So rev-vdW-DF2 missed our pass mark (0.2 eV and 25%, with differences under 50% off and 85% right in sign). Trends between faces are barely tested. No measured case had a halogen, a precursor or a large ligand, or was on Mo or a compound.", "A random 75 early fragments were searched again, about three times as hard and from another seed. In rev-vdW-DF2 that found a state over 0.1 eV lower (3% of a mean formation energy) in 6 of them, by at most 0.8 eV. The larger ones among them had had about 50 to 65 starts on PET-MAD, where later ones have 112."], "formation_energy_eV": {"reaction": "2 CH4(g) + NH3(g) + SiH4(g) → SiN(CH3)2* + 4.5 H2(g)", "rev-vdW-DF2": 0.5, "r²SCAN+rVV10": 0.8, "optB88-vdW": 0.55, "RPBE": 2.0, "range": "1.50 eV, 156% of their mean size (0.30 eV without RPBE)", "signs": "agree"}, "in_rev-vdW-DF2": {"bonded": "N to 1 Mo; Si to 2 Mo and 2 Si", "bonds_to_the_slab_Å": {"N5–Mo(s)": [2.28], "Si10–Si(s)": [2.33, 2.33], "Si10–Mo(s)": [2.8, 3.19]}, "own_bonds_Å": {"C1–N5": 1.48, "N5–C6": 1.48, "N5–Si10": 1.89}, "bader_charge_e": -0.12, "bader_charges_e": {"C1": 0.3, "N5": -1.31, "C6": 0.3, "Si10": 0.53}, "work_function_eV": {"clean": 4.45, "with_it": 4.05}, "d_band_centre_of_the_bonded_atoms_when_clean_eV": -0.11, "largest_move_of_a_slab_atom_Å": 0.16, "wavenumbers_cm-1": "82 106 170 199 233 271 278 291 317 336 445 519 895 1009 1069 1109 1123 1197 1379 1402 1412 1429 1433 1443 2896 2900 2960 2962 2992 2994", "poses_and_their_eV_above_it_on_the_structures_mesh": [["N to 1 Mo; Si to 2 Mo and 2 Si", 0.0], ["N to 1 Mo; Si to 2 Mo and 2 Si", 0.11], ["Si to 2 Mo and 2 Si", 0.14], ["Si to 2 Mo and 2 Si", 0.36]], "structure_Å": "C1 0.00 0.00 3.02; H2 0.12 0.30 4.07; H3 -0.81 0.60 2.57; H4 -0.29 -1.06 2.97; N5 1.26 0.20 2.28; C6 2.36 -0.46 3.01; H7 3.33 -0.21 2.56; H8 2.36 -0.13 4.07; H9 2.23 -1.55 2.97; Si10 1.61 2.02 1.88; Mo(s) 1.22 -0.03 0.01; Si(s) 3.05 1.97 0.04; Si(s) 0.26 2.51 0.04; Mo(s) 2.09 4.49 -0.08"}, "run_times": ["a search for a fragment's poses with the learned potential PET-MAD (94 atoms): 704 s on 16 vCPUs (Intel Xeon).", "relaxations with a learned potential, and not DFT (94 atoms): 36 s on one shared H100.", "rev-vdW-DF2 relaxation of a slab, 6 runs (84 to 94 atoms): 23 to 785 s each on 16 vCPUs (AMD EPYC, Intel Xeon).", "rev-vdW-DF2 single point on a slab, with a search for lower electronic states, 3 runs (84 to 94 atoms): 23 to 528 s each on 16 vCPUs (AMD EPYC).", "r²SCAN+rVV10 single point on a slab, with a search for lower electronic states, 2 runs (84 to 94 atoms): 89 to 142 s each on 16 vCPUs (AMD EPYC).", "optB88-vdW single point on a slab, with a search for lower electronic states, 2 runs (84 to 94 atoms): 34 to 67 s each on 16 vCPUs (AMD EPYC, Intel Xeon).", "RPBE single point on a slab, with a search for lower electronic states, 2 runs (84 to 94 atoms): 35 to 37 s each on 16 vCPUs (AMD EPYC).", "rev-vdW-DF2 force constants of an adsorbate by finite differences in the DFT code, 2 runs (94 atoms): 480 to 565 s each on 16 vCPUs (Intel Xeon)."]}